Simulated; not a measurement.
{"formula": "CuZn2AlSe4", "space_group": "I-42m", "property": "electronic permittivity and Born charges", "method": {"name": "HSE06 perturbation theory, with the ions held, on the structure from r²SCAN", "program": "dft", "known_error": "In our tests of HSE06 on 19 crystals without moments, the electronic permittivity was typically 2% from the measured one, and at worst 35% too low."}, "notes": ["The indices and the reflectance, at normal incidence, hold well below the gap and above the vibrations, and the polarisability is by Clausius and Mossotti's relation. A single permittivity is a mean over directions, and the single index and the reflectance follow from the mean electronic permittivity. The principal indices are listed lowest first, and the birefringence is their spread.", "Tensors have x along a and y in the plane of a and b, and a Born tensor is that of the atom at its site's listed position, with a row for each direction of the field.", "The structure's stability wasn't tested in HSE06.", "The remaining notes are on the crystal's structure and ground state.", "r²SCAN puts Cu's and Ag's filled d levels too high, so such a compound's gap is typically 0.6 to 1.1 eV too narrow, and can close."], "caution": "Some of these results are doubtful; see the notes after them.", "structure": {"cell": {"a": 5.631, "c": 11.186}, "sites": [["Cu", "2a", 0, 0, 0], ["Zn", "4d", 0, 0.5, 0.25], ["Al", "2b", 0, 0, 0.5], ["Se", "8i", 0.2486, 0.2486, 0.3782]], "relaxed_in": "r²SCAN", "starting_structure": "a calculated one, made by putting other elements into a structure from the Materials Project or the Crystallography Open Database and relaxing it with the learned potential PET-OMat"}, "values": {"electronic_permittivity": 6.21, "refractive_index": 2.49, "principal_refractive_indices": [2.49, 2.493, 2.493], "birefringence": 0.003, "reflectance_below_the_gap": 0.183, "electronic_polarisability_Å3_per_formula_unit": 26.9, "electronic_permittivity_tensor": [[6.21, 0, 0], [0, 6.21, 0], [0, 0, 6.2]], "born_charges_e": [{"site": "Cu", "mean": 0.88, "tensor": [[0.92, 0, 0], [0, 0.92, 0], [0, 0, 0.79]]}, {"site": "Zn", "mean": 2.08, "tensor": [[2.06, 0.08, 0], [-0.08, 2.06, 0], [0, 0, 2.12]]}, {"site": "Al", "mean": 2.5, "tensor": [[2.46, 0, 0], [0, 2.46, 0], [0, 0, 2.58]]}, {"site": "Se", "mean": -1.88, "tensor": [[-1.87, 0.1, 0.31], [0.1, -1.87, 0.31], [0.29, 0.29, -1.9]]}]}, "ground_state": {"method": "r²SCAN", "program": "dft", "energy_above_hull_meV_per_atom": 0, "magnetic_order": "none"}, "notes_on_the_results": {"notes": ["The field's k-mesh was a little too coarse. So the response is corrected by two thirds of the change that r²SCAN shows from that mesh to a converged one, since HSE06's electronic permittivity changed by about that share in our tests. Uncorrected, its mean is 6.08.", "Where the gap without exact exchange is narrow or closed, as it is here, HSE06's electronic permittivity can be far off."]}, "run_times": {"this_property": ["HSE06 single point (8 atoms, 75 k-points): 64 s on 16 vCPUs (AMD EPYC).", "HSE06 DFPT permittivity and Born charges with their ground state (8 atoms, 75 k-points): 16 min on 16 vCPUs (AMD EPYC).", "r²SCAN DFPT permittivity and Born charges with their ground state (8 atoms, 75 k-points): 3.3 min on 4 vCPUs (Intel Xeon).", "r²SCAN DFPT permittivity and Born charges with their ground state, 2 runs (8 atoms): 97 s (147 k-points, 256-point k-mesh for the field's response in a reduced basis) and 9.9 min (600 k-points, 600-point k-mesh for the field's response in a reduced basis) on 16 vCPUs.", "Together these used 7.9 vCPU-hours."]}}